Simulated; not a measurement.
{"formula": "LuNbO4", "space_group": "C2/c", "property": "quasiparticle band gap", "method": {"name": "G₀W₀ from r²SCAN with the DFT code's correction for the incomplete basis and the self-energy's off-diagonal terms, without phonons or spin–orbit coupling, but for the values that name the coupling", "program": "The DFT code, with the basis correction and the off-diagonal terms from", "known_error": "In our tests on 3 compounds of Lu, G₀W₀ from r²SCAN with the basis correction and the self-energy's diagonal alone was 0.5 eV (8%) wider than the one measured band gap, of 5.79 eV. It lay from 0 to 0.12 eV below the 2 measured optical gaps, which excitons can lower, and differed from them by 4% in the median. Spin–orbit coupling was included in 2 of those tests. This record also has the off-diagonal terms, which usually narrow the gaps of Lu's oxides. With them and with spin–orbit coupling, in one compound of Lu, G₀W₀ from r²SCAN was 0.1 eV (1%) wider than the one measured band gap, of 5.79 eV."}, "notes": ["For the gap with spin–orbit coupling, each band edge is moved as the coupling moves it in r²SCAN.", "r²SCAN puts lutetium's filled 4f level too high, so the change that the coupling makes there may be far too large.", "Excitons absorb light below this gap: by some tens of meV in a covalent semiconductor, by up to several tenths of an eV in an oxide, and by 1 to 4 eV where molecular ions or separate groups, such as NO₂⁻ or VO₄³⁻, hold them.", "Coordinates of k are in the reciprocal axes of the conventional cell."], "caution": "Some of these results are doubtful; see the notes after them.", "structure": {"cell": {"a": 7.015, "b": 10.833, "c": 5.054, "beta": 132.18}, "sites": [["Lu", "4e", 0, 0.1282, 0.25], ["Nb", "4e", 0, 0.6098, 0.25], ["O", "8f", 0.1652, 0.2881, 0.6631], ["O", "8f", 0.2498, 0.0324, 0.7931]], "relaxed_in": "r²SCAN", "starting_structure": "a calculated one from the Materials Project"}, "values": {"band_gap_eV": 5.65, "gap_type": "indirect, but nearly direct", "valence_top_at": "Γ", "conduction_bottom_at": "near k = (0.09, 0, 0.4)", "least_direct_gap_eV": 5.72, "least_direct_gap_at": "Γ", "numerical_error_eV": 0.25, "quasiparticle_weight_at_valence_top": 0.77, "quasiparticle_weight_at_conduction_bottom": 0.8, "gap_between_the_same_states_in_r²SCAN_eV": 4.09, "gap_between_the_same_states_with_bare_exchange_eV": 15.1, "band_gap_with_spin_orbit_eV": 5.62, "least_direct_gap_with_spin_orbit_eV": 5.7}, "ground_state": {"method": "r²SCAN", "program": "dft", "energy_above_hull_meV_per_atom": 0, "band_gap_eV": 4.09, "magnetic_order": "none"}, "notes_on_the_results": {"notes": ["Other k-points, in another valley or along a flat band, lie so near an edge in energy that whether the gap is direct is too close to tell.", "On 32 k-points, with the screening and the empty bands cut off at 100 eV, G₀W₀'s gap is an unconverged 5.57 eV between the two states that form the edges with the basis correction, but before the bands mix. Extrapolating the mesh, from 16 and 32 points, changes that by 0.00 eV. The DFT code's own correction for the incomplete basis, taken from two further runs on that finer mesh, one without it and one with it and with the program's own choice of bands and screening cutoff, changes it by +0.16 eV. The self-energy's off-diagonal terms, which let the bands mix, are from one more run on that mesh, and change the gap by −0.08 eV. An edge lies between the mesh's points, where the correction is interpolated. The numerical error is about ±0.25 eV, mostly from the basis. The basis's share of that error isn't measured for this crystal, but is taken as 40% of the correction, and at least 0.25 eV. That of the mixing isn't estimated, and is left out.", "Where r²SCAN mixes Lu's filled 4f levels into the valence top, the off-diagonal terms can undo part of that and raise the top, though no second code has checked by how much.", "The weights Z, the gaps between the same states and any remark on the bands' order are for the states before they mix.", "The compact f levels of Lu converge very slowly with the basis in GW, so where they form a band edge, the gap rests on the DFT code's correction for that basis, and may be off by a few tenths of an eV. Its accuracy isn't established for Lu, where the error may be larger.", "The quasiparticle equation is linearised, but for the off-diagonal terms' effect, which is the difference between its roots with and without them. The weights Z are from the runs without the basis correction.", "The DFT code gives the quasiparticle levels and their correction for the basis, and our own scripts extrapolate them in k-points and interpolate them onto a denser mesh of k-points."]}, "run_times": {"this_property": ["G₀W₀@r²SCAN quasiparticle energies with their ground state, 2 runs (12 atoms, 385 bands, 100 eV screening cutoff): 2.8 min (16 k-points) and 20 min (32 k-points) on 4 vCPUs.", "r²SCAN single point with band energies, 2 runs (12 atoms, 75 k-points): 4 s (bands at 2 k-points) and 12 s (bands at 12 k-points) on 4 vCPUs.", "G₀W₀@r²SCAN quasiparticle energies without the basis correction, with their ground state (12 atoms, 32 k-points, 385 bands, 100 eV screening cutoff): 4.4 min on 4 vCPUs (Intel Xeon).", "G₀W₀@r²SCAN quasiparticle energies with the basis correction, with their ground state (12 atoms, 32 k-points, 304 bands, 101 eV screening cutoff): 3.0 min on 4 vCPUs (Intel Xeon).", "G₀W₀@r²SCAN quasiparticle energies with the basis correction and off-diagonal terms, with their ground state (12 atoms, 32 k-points, 304 bands, 101 eV screening cutoff): 4.3 min on 4 vCPUs (Intel Xeon).", "r²SCAN+SOC single point with band energies (12 atoms, 75 k-points, with a search for the band edges): 3.5 min on 16 vCPUs (Intel Xeon).", "Together these used 3.2 vCPU-hours."]}}